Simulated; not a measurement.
{"formula": "Sc4NiRu", "space_group": "P4/mmm", "property": "electric field gradients and quadrupole couplings", "method": {"name": "r²SCAN", "program": "our DFT code", "known_error": "These runs use our DFT code's usual PAW data, as the ground state did."}, "notes": ["The gradients are for atoms at rest. Vzz is the tensor's principal value of largest size. A coupling is the size of eQVzz/h, for the isotope's tabulated quadrupole moment Q (Stone, IAEA, INDC(NDS)-0833, 2021). A site's number counts its element's sites in the structure's order.", "The gradients are those of the magnetic state, whose order, uneven filling of the orbitals or slight distortion can give a site a gradient or an asymmetry that the structure's symmetry forbids. Where it makes a site's atoms differ, the largest is given. An NQR line leaves out the hyperfine field of that order, which would split it."], "caution": "Some of these results are doubtful; see the notes after them.", "values": {"sites": {"Sc1": {"Vzz_1e21_V_per_m2": 0.2, "asymmetry": 0.0, "Vzz_axis": "along c", "isotope": "45Sc", "quadrupole_coupling_size_MHz": 1.05, "highest_NQR_line_MHz": 0.225}, "Sc2": {"Vzz_1e21_V_per_m2": 0.12, "asymmetry": 0.0, "Vzz_axis": "along c (towards a neighbouring Sc)", "isotope": "45Sc", "quadrupole_coupling_size_MHz": 0.622, "highest_NQR_line_MHz": 0.133}, "Ni": {"Vzz_1e21_V_per_m2": 1.11, "asymmetry": 0.0, "isotope": "61Ni", "quadrupole_coupling_size_MHz": 4.35, "highest_NQR_line_MHz": 2.17}, "Ru": {"Vzz_1e21_V_per_m2": 9.06, "asymmetry": 0.0, "isotope": "101Ru", "quadrupole_coupling_size_MHz": 101, "highest_NQR_line_MHz": 30.2}}}, "structure": {"cell": {"a": 3.196, "c": 11.513}, "sites": [["Sc", "2g", 0, 0, 0.3671], ["Sc", "2h", 0.5, 0.5, 0.1305], ["Ni", "1a", 0, 0, 0], ["Ru", "1d", 0.5, 0.5, 0.5]], "relaxed_in": "r²SCAN", "starting_structure": "a calculated one from the Alexandria database"}, "ground_state": {"method": "r²SCAN", "program": "our DFT code", "energy_above_hull_meV_per_atom": 37, "magnetic_order": "antiferromagnetic"}, "notes_on_the_results": {"notes": ["At Sc1, a coarser mesh of k-points changes the gradient by 10%.", "The gradient at Ni is less sure than the known error says. In our repeats of gradients over 0.3 × 10²¹ V/m² that passed our other checks, our DFT code's and VASP's sizes differed by over a quarter at 17 of 48 sites of Ni, against 4% of the sites of most other elements.", "At Ni and Ru, a coarser mesh of k-points may change the gradient by up to a quarter, or by 0.04 × 10²¹ V/m² where it is small.", "The remaining notes are on the crystal's structure and ground state.", "Only some starts reach its moments, and DFT often gives such a metal moments that the real one lacks, so this one's may not be real."]}, "run_times": {"this_property": ["Our DFT code, r²SCAN single point with electric field gradients (12 atoms, 784 k-points, spin-polarised): 5.2 min on 4 vCPUs (Intel Xeon).", "Our DFT code, r²SCAN single point with electric field gradients on a coarser k-mesh as a check (12 atoms, 484 k-points, spin-polarised): 4.6 min on 4 vCPUs (Intel Xeon).", "Together these used 39 vCPU-minutes."]}}